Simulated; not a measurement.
{"formula": "V6FeIn", "space_group": "Pm-3", "property": "magnetocrystalline anisotropy and orbital moments", "method": {"name": "r²SCAN with spin–orbit coupling, by second variation with a local stand-in for r²SCAN's exchange–correlation kernel in the spins' response", "program": "dft", "known_error": "We haven't tested its orbital moments against measurements."}, "notes": ["Orbital moments are means over a site's atoms, within atomic spheres, in second variation, and positive where parallel to the atom's spin.", "The finest k-mesh has 432 points, with 72 empty bands and a smearing of 0.1 eV.", "The remaining notes are on the crystal's structure and ground state.", "r²SCAN puts the magnetic metals Cr, Fe and Co too low in energy beside many of their compounds, so one that has been made can seem unstable, most of all where that element is among its competing phases.", "r²SCAN can give a metal moments that are too large, or that the real one lacks, and can choose the wrong order."], "structure": {"cell": {"a": 4.808}, "sites": [["V", "6f", 0.2345, 0, 0.5], ["Fe", "1a", 0, 0, 0], ["In", "1b", 0.5, 0.5, 0.5]], "relaxed_in": "r²SCAN", "starting_structure": "a guess, made by putting other elements into a known structure and scaling its cell"}, "values": {"anisotropy_constant_MJ_per_m3": null, "spin_magnetisation_T": 0.11, "orbital_moments_μB": {"spins along a": {"V": -0.01, "Fe": 0.037}}}, "ground_state": {"method": "r²SCAN", "program": "dft", "energy_above_hull_meV_per_atom": 109, "magnetic_order": "ferrimagnetic"}, "notes_on_the_results": {"notes": ["Spin–orbit coupling is added to the collinear state by second variation. In r²SCAN the spin moments within atomic spheres are V 0.39, Fe −2.18 μB.", "The crystal and its order are cubic, so to second order in the coupling no direction is favoured. The fourth-order constant that is left isn't calculated. In a metal it is usually some hundredths of a MJ/m³, but can be much more where an atom has a large orbital moment."]}, "run_times": {"this_property": ["r²SCAN single point with force-theorem magnetic anisotropy (8 atoms, 432 k-points, spin-polarised): 82 s on 4 vCPUs (Intel Xeon)."]}}